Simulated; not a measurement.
{"formula": "KCr(PO4)F", "space_group": "Pna2_1", "property": "a calculation that gave no result", "of": {"calculation": "magnetocrystalline anisotropy", "settings": {"functional": "r2SCAN", "self-consistent": false}}, "method": {"name": "magnetocrystalline anisotropy, for the crystal as relaxed in r²SCAN+U (U = 1 eV on Cr)", "program": "dft"}, "notes": ["The remaining notes are on the crystal's structure and ground state.", "In our tests on oxides, the gap in r²SCAN with a U missed measured ones by 0.5 eV on average, and was about as often too wide as too narrow.", "r²SCAN+U can choose the wrong magnetic order, or give one to a crystal that really has none."], "caution": "The crystal's structure or ground state is in some doubt; see the notes after the results.", "structure": {"cell": {"a": 12.74, "b": 6.339, "c": 10.546}, "sites": [["K", "4a", 0.1045, 0.1989, 0], ["K", "4a", 0.1197, 0.7755, 0.2548], ["Cr", "4a", 0.1149, 0.499, 0.5528], ["Cr", "4a", 0.2473, 0.752, 0.8043], ["P", "4a", 0.0003, 0.3286, 0.3028], ["P", "4a", 0.1826, 0.0023, 0.5526], ["O", "4a", 0.0104, 0.5331, 0.6829], ["O", "4a", 0.0144, 0.4838, 0.4143], ["O", "4a", 0.0955, 0.8135, 0.8229], ["O", "4a", 0.0989, 0.1909, 0.2862], ["O", "4a", 0.1121, 0.1927, 0.5792], ["O", "4a", 0.1126, 0.8095, 0.5238], ["O", "4a", 0.2437, 0.5396, 0.9382], ["O", "4a", 0.2438, 0.456, 0.1655], ["F", "4a", 0.2278, 0.5296, 0.6783], ["F", "4a", 0.2276, 0.4779, 0.4252]], "relaxed_in": "r²SCAN+U (U = 1 eV on Cr)", "starting_structure": "a measured one from the Crystallography Open Database"}, "ground_state": {"method": "r²SCAN+U", "program": "dft", "energy_above_hull_meV_per_atom": 0, "magnetic_order": "ferromagnetic", "kind_of_order_is_decided_in_this_method": false}, "notes_on_the_results": {"notes": ["The anisotropy is not settled, since the spins' response to spin–orbit coupling comes out unstable. An unstable response may be the method's fault, or the calculated collinear order may be no minimum.", "The remaining notes are on the crystal's structure and ground state.", "The magnetic order is undecided, since the lowest states are too close to rank with confidence.", "The gap depends on the order: in r²SCAN+U and on the same k-points, another state, with opposed spins and no net moment, has a gap that is 0.10 eV wider."]}, "run_times": {"this_calculation": ["r²SCAN single point with force-theorem magnetic anisotropy, stopped by an error, 3 runs (64 atoms, 18 k-points, spin-polarised): 7.9 to 17 min each on 16 vCPUs (AMD EPYC), summing to 34 min."]}}